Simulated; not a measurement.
{"formula": "Sc6RhZn3", "space_group": "P2_1/m", "property": "orbital make-up of the electronic states", "method": {"name": "r²SCAN, with Löwdin's projections of the states", "program": "our DFT code", "known_error": "In our tests on 61 crystals, our DFT code and VASP agreed within 0.05 eV on a centre and 1 point on a share nine times in ten, but another choice of orbitals often changes a share by 10 to 60% of itself, and typically moves a centre by 0.1 eV, or by 0.3 for an early metal's d and 0.7 for a metal's p."}, "notes": ["Our DFT code projects the states on free atoms' orbitals, made orthogonal by Löwdin's method, and our own script averages over energy, so counts and shares are approximate.", "A shell's centre is the mean energy of the middle 80% of its filled states, over all its element's atoms, and its marks are the means around their 10% and 90% points. Its count includes its share of the bonds, so a formally empty shell has one too.", "In our tests against measurement (in arXiv:1505.05245 and arXiv:2007.11150), r²SCAN put the d states of Zn and Cd 1.6 to 3.2 eV too high.", "Energies are from the Fermi level, and states are counted down to −12 eV, or −17 for Sc 3d and Zn 3d. A shell may have gaps between its marks, so its centre is a mean and needn't be a level. Weight in a distant band can pull a mark far out, and the centre too.", "Densities of states are of both spins, and are converged to about 5%, except beside narrow peaks and in dips. Those at the Fermi level are averaged over about 0.1 eV, so beside a steep edge they take in its tail.", "The rest of the states lies in shells that aren't named, such as most elements' outer s, or in no orbital, as between the atoms. Most metals' empty p shells aren't projected on, so their neighbours' counts and shares take in part of that weight.", "The d shell of Sc is wide enough to take in part of the neighbours' states, so its weight in the filled states and at the Fermi level can be too high."], "caution": "The crystal's structure or ground state is in some doubt; see the notes after the results.", "values": {"filled_shells": {"Sc 3d": {"electrons_per_atom": 2.0, "centre_eV": -1.55, "lower_mark_eV": -4.0, "upper_mark_eV": -0.3}, "Rh 4d": {"electrons_per_atom": 8.4, "centre_eV": -3.01, "lower_mark_eV": -3.7, "upper_mark_eV": -2.2}, "Zn 3d": {"electrons_per_atom": 9.9, "centre_eV": -7.2, "lower_mark_eV": -7.5, "upper_mark_eV": -6.9}}, "states_at_the_fermi_level_per_eV_per_atom": 0.62, "mean_states_per_eV_per_atom_in_ranges_from_the_fermi_level": {"−1.5 to 0 eV": 0.7, "−0.3 to 0 eV": 0.54, "0 to 0.3 eV": 0.71, "0 to 1.5 eV": 1.04}, "shares_at_the_fermi_level_percent": {"Sc 3d": 79, "Rh 4d": 3, "Zn 3d": 1, "the rest": 17}, "states_at_the_fermi_level_per_eV_per_atom_of_its_element": {"Sc 3d": 0.81, "Rh 4d": 0.17, "Zn 3d": 0.019}}, "structure": {"cell": {"a": 8.243, "b": 4.748, "c": 10.365, "beta": 108.55}, "sites": [["Sc", "2e", 0.0306, 0.25, 0.4108], ["Sc", "2e", 0.2614, 0.25, 0.0009], ["Sc", "2e", 0.3732, 0.25, 0.3409], ["Sc", "2e", 0.3859, 0.25, 0.6353], ["Sc", "2e", 0.6566, 0.25, 0.1777], ["Sc", "2e", 0.8328, 0.25, 0.8334], ["Rh", "2e", 0.5423, 0.25, 0.9034], ["Zn", "2e", 0.0932, 0.25, 0.7171], ["Zn", "2e", 0.729, 0.25, 0.5275], ["Zn", "2e", 0.9827, 0.25, 0.1299]], "relaxed_in": "r²SCAN", "starting_structure": "a calculated one from the Alexandria database"}, "ground_state": {"method": "r²SCAN", "program": "our DFT code", "energy_above_hull_meV_per_atom": 44, "magnetic_order": "ferromagnetic", "kind_of_order_is_decided_in_this_method": false}, "notes_on_the_results": {"notes": ["Within 1.5 eV of the Fermi level the density of states, per eV and atom and averaged over about 0.1 eV, is highest (1.33) at +0.55 eV. Within 1.5 eV of the Fermi level it is lowest (0.50) at −0.15 eV.", "The remaining notes are on the crystal's structure and ground state.", "The magnetic order is undecided, since a rougher run with opposed spins, which are slight within the atomic spheres, ended near or below parallel spins and wasn't followed up. DFT often gives a metal weak moments that the real one lacks, so this one's may not be real."]}, "run_times": {"this_property": ["Our DFT code, r²SCAN single point with density of states (20 atoms, 160 k-points, 882-point k-mesh for the density of states, spin-polarised): 5.2 min on 16 vCPUs (Intel Xeon)."]}}